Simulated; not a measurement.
{"formula": "Ni2IrCu", "space_group": "P4/mmm", "property": "relaxed structure and formation energy", "method": {"name": "r²SCAN", "program": "dft", "known_error": "On magnetic metals in our tests, it missed measured formation enthalpies by 0.08 eV per atom and volumes by 2% on average. Its competing phases and elements may have used any of our builds. Put on one zero, their energies agreed within 0.13 meV per atom in nine of ten, but about one magnetic run in fifty ended in another state."}, "notes": ["A learned potential took the relaxation's first steps, and DFT finished it. No distortion of lower symmetry was looked for, except any that an order of spins or orbitals brings, so the crystal may be unstable against one.", "The values with spin–orbit coupling rest on a further run, with no atom moved and the spins started along c. All the others leave it out.", "The hull is built from a list of measured and predicted phases of these elements, in the same method. Most of those were relaxed by a learned potential and then loosely by DFT, which in a few left the potential's cell as it was.", "In our tests the cohesive energies of 22 transition metals missed by 0.4 eV per atom on average, and a compound carries its elements' errors in proportion.", "The states at the Fermi level are averaged over about 0.1 eV.", "The formation energy is relative to ferromagnetic fcc Ni, fcc Ir and fcc Cu.", "Our list of phases has no other structure of this formula, so none was compared.", "r²SCAN can give a metal moments that are too large, or that the real one lacks, and can choose the wrong order."], "values": {"formation_energy_eV_per_atom": 0.05, "energy_above_hull_meV_per_atom": 61, "cohesive_energy_eV_per_atom": 5.03, "band_gap_eV": 0.0, "states_at_fermi_level_per_eV_per_atom": 0.82, "unenhanced_sommerfeld_coefficient_mJ_per_K2_per_mol_of_atoms": 1.92, "density_g_per_cm3": 13.12, "volume_Å3_per_atom": 11.81, "magnetic_order": "antiferromagnetic", "kind_of_order_is_decided_in_this_method": true, "net_moment_μB_per_formula_unit": 0.0, "formation_energy_with_spin_orbit_eV_per_atom": 0.041, "band_gap_with_spin_orbit_eV": 0.0, "states_at_fermi_level_with_spin_orbit_per_eV_per_atom": 0.85, "dimensions_of_bonding": 3, "is_polar": false, "nearest_neighbours_Å": {"Ni–Cu": 2.49, "Ni–Ir": 2.57}, "neighbours": {"Ni": "4 Cu at 2.49 Å, 4 Ir at 2.57 Å and 4 Ni at 2.62 Å [cuboctahedron]", "Ir": "8 Ni at 2.57 Å and 4 Ir at 2.62 Å [cuboctahedron]", "Cu": "8 Ni at 2.49 Å and 4 Cu at 2.62 Å [cuboctahedron]"}, "shortest_distances_of_other_pairs_Å": {"Ir–Cu": 3.44}, "lowest_mixture_of_other_formulas": [{"formula": "NiIr", "space_group": "I4_1/amd", "share_of_atoms": 0.5, "formation_energy_eV_per_atom": -0.021, "structure_is_from": "Alexandria"}, {"formula": "Cu", "share_of_atoms": 0.25}, {"formula": "Ni", "share_of_atoms": 0.25}], "energy_above_that_mixture_meV_per_atom": 61}, "structure": {"cell": {"a": 2.621, "c": 6.879}, "sites": [["Ni", "2g", 0, 0, 0.2579], ["Ir", "1c", 0.5, 0.5, 0], ["Cu", "1d", 0.5, 0.5, 0.5]], "relaxed_in": "r²SCAN", "before_relaxation": {"source": "a calculated one from the Alexandria database", "space_group": "P4/mmm", "cell": {"a": 2.645, "c": 6.938}, "sites": [["Ni", "2g", 0, 0, 0.2556], ["Ir", "1c", 0.5, 0.5, 0], ["Cu", "1d", 0.5, 0.5, 0.5]]}}, "run_times": {"relaxation_and_ground_state": ["The learned potential PET-OMat, first guess at the structure, which DFT may not use (4 atoms): 8 s on 4 vCPUs (AMD EPYC).", "r²SCAN single point, 9 runs: from 9 s (4 atoms, 968 k-points, light settings) to 28 s (4 atoms, 968 k-points, spin-polarised, light settings) on 4 vCPUs (Intel Xeon), summing to 2.5 min.", "r²SCAN single point (8 atoms, 2,352 k-points, spin-polarised): 21 s on 16 vCPUs (Intel Xeon).", "r²SCAN relaxation (4 atoms, 768 k-points, spin-polarised, 6 steps): 27 s on 4 vCPUs (Intel Xeon).", "r²SCAN relaxation, 2 runs (4 atoms, spin-polarised, 5 steps): 15 s (4,410 k-points) and 23 s (4,704 k-points) on 16 vCPUs (AMD EPYC).", "r²SCAN single point, 6 runs (8 atoms, spin-polarised, light settings): from 2.9 min to 5.3 min (both of those: 512 k-points) on 4 vCPUs (Intel Xeon), summing to 26 min.", "r²SCAN single point, 3 runs (spin-polarised, light settings): from 26 s (8 atoms, 512 k-points) to 1.7 min (16 atoms, 256 k-points) on 16 vCPUs (AMD EPYC), summing to 2.7 min.", "r²SCAN single point with band energies (8 atoms, 2,352 k-points, bands at 238 k-points, spin-polarised): 22 s on 16 vCPUs (AMD EPYC).", "r²SCAN single point with density of states (8 atoms, 363 k-points, 2,904-point k-mesh for the density of states, spin-polarised): 12 s on 16 vCPUs (AMD EPYC).", "r²SCAN+SOC single point with density of states (8 atoms, 363 k-points, 2,904-point k-mesh for the density of states): 36 s on 16 vCPUs (AMD EPYC).", "Together these used 3.2 vCPU-hours."]}}